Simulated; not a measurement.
{"formula": "RbHfF5", "space_group": "Cmce", "property": "point defect", "of": {"defect": "Al on Hf's site"}, "method": {"name": "r²SCAN supercell at one k-point, searched from several starting structures in PBEsol, relaxed in VASP, given its energies by single points in our DFT code, corrected for its size, and set against HSE06's band edges", "program": "VASP 6.6.1 for the supercells' structures, with our DFT code for their energies, our DFT code for the band edges and the permittivity, and pydefect 0.10.1 for the correction", "known_error": "Twenty-four acceptors' levels were 0.26 eV from measured ones on average, and mostly too deep, and localised holes were up to 0.8 eV too deep; formation energies were 0.5 eV off for Schottky and Frenkel pairs, nearly all in halides, and a like calculation of neutral oxygen vacancies was 0.8 eV off. All those tests but the oxygen vacancies' had VASP's energies for the supercells, and not our DFT code's. The cells weren't relaxed again in our DFT code, which would usually change the energies only slightly. A capture's relaxation and emission peak are more sensitive to that."}, "notes": ["Charges from +3 to −1 were calculated, in a supercell of 84 atoms whose images lie 11.1 Å apart. There, at one mean-value k-point, away from Γ, VASP relaxed 20 defect structures with PBEsol, and then, with r²SCAN, the best at each charge that the defect held. A relaxation stops, often at its first step in the second functional, once it is predicted to gain under 4 meV more in the first or 8 meV in the second, and that gain is counted. One that runs out of steps may have up to 50 meV left. The size correction (after Kumagai and Oba) uses a static permittivity of 6.3 to 9.2 by axis.", "The remaining notes are on the crystal's structure and ground state.", "The gap of a halide in r²SCAN is typically 25 to 35% too narrow, by our tests."], "caution": "Some of these results are doubtful; see the notes after them.", "values": {"host_band_gap_eV": 9.11, "stable_charges": null, "transition_levels": [{"charges": "+2/+1", "above_valence_band_eV": null, "below_conduction_band_eV": null}, {"charges": "+1/0", "above_valence_band_eV": null, "below_conduction_band_eV": null}, {"charges": "0/-1", "above_valence_band_eV": 3.03, "below_conduction_band_eV": 6.08, "kind": "hole localised at the defect"}], "formation_energy_with_fermi_level_at_valence_band_top_eV": {"+2": null, "+1": null, "0": 1.56, "-1": 4.59}, "formation_energy_with_fermi_level_in_mid_gap_eV": 0.03, "growth_for_these_energies": {"favours_the_defect": "most", "chemical_potentials_from_elements_at_0_K_eV": {"Al": -12.21, "Hf": -16.21}, "in_equilibrium_with": ["F₂ gas at 1000 K and 1 bar", "solid RbAlF₄ from the Materials Project"]}, "unpaired_electrons": {"+2": 1, "0": 1, "-1": 0}, "capture_of_a_carrier": {"charge_before": 0, "captures": "electron", "zero_phonon_line_eV": 6.08, "relaxation_energy_eV": 2.43, "mean_phonon_energy_meV": 62, "huang_rhys_factor": 39.4, "classical_barrier_to_nonradiative_capture_eV": 1.37, "emission_peak_if_radiative_eV": 3.65, "emission_width_at_300_K_eV": 1.0}}, "structure": {"cell": {"a": 13.326, "b": 7.921, "c": 7.917}, "sites": [["Rb", "8d", 0.2033, 0, 0], ["Hf", "8f", 0, 0.1621, 0.3385], ["F", "8d", 0.4121, 0, 0], ["F", "8f", 0, 0.063, 0.7907], ["F", "8f", 0, 0.2096, 0.0643], ["F", "16g", 0.1443, 0.2142, 0.2895]], "relaxed_in": "r²SCAN", "starting_structure": "a measured one from the Crystallography Open Database"}, "ground_state": {"method": "r²SCAN", "program": "our DFT code", "energy_above_hull_meV_per_atom": 0, "magnetic_order": "none"}, "notes_on_the_results": {"notes": ["Aligned by the mean electrostatic potential, HSE06's valence-band top lies 1.06 eV below r²SCAN's, and its conduction-band bottom 0.60 eV above r²SCAN's, whose gap is 7.46 eV with the supercell's settings. These values leave out spin–orbit coupling, which narrows the ground state's gap by 0.03 eV. Unless it is said below, a deep level stays put while those edges move, so its depth changes by that edge's shift.", "The formation energies and levels are from single points in our DFT code with r²SCAN, at the same k-point, on the structures that VASP relaxed: the perfect cell's and the defect's at charges of +3, +2, +1, 0 and −1, and also as the trapped hole distorts it. The elements' energies are our DFT code's too, as the chemical potentials are. The structures, the spins, the orbitals that decide which states count and the relaxation that follows a capture are VASP's. So are r²SCAN's own gap and band edges above, and the energy by which the perfect crystal traps a carrier, which therefore compares only roughly with the energies here.", "The level (+1/0) isn't given: a further electron may well be held like the one before it, but this method can't show how deeply. At the level (0/−1) the hole is localised on a pair of F that were 2.62 Å apart. Its energy is taken from the orbital that it empties, in the distorted cell with that orbital filled, since r²SCAN would spread it out, and moves with the valence-band top from r²SCAN to HSE06.", "At a charge of −1, it has 6 F at 1.76 to 1.89 Å, where Hf had 8 F at 2.00 to 2.21 Å (of which 2 F are now 2.87 Å away), and lies 0.5 Å off the site. At a charge of +2, with one unpaired electron and 89% of the atoms' spin on two F, it has 6 F at 1.71 to 2.03 Å, where Hf had 8 F at 2.00 to 2.21 Å (of which 2 F are now 2.94 to 2.97 Å away), and lies 0.7 Å off the site, and one F atom has moved 1.1 Å towards the defect's site, and two F have formed a bond of 1.63 Å. At a charge of 0 the defect has the localised hole. It is shared by two F, which close from 2.62 to 1.98 Å and hold 66% and 26% of its orbital.", "At a charge of 0 the defect can capture an electron from the conduction-band bottom, which frees 6.08 eV. The atoms then move, by 6.3 amu^½ Å in mass-weighted distance, and give 2.43 eV to phonons, so the emission peaks at 3.65 eV. Of that relaxation, 0.58 eV is the correction for the cell's size, mostly for the ions' polarisation beyond it. The motion and its forces are only those within the cell. By the forces that set off that motion, the phonons' mean energy is 62 meV, and so the Huang–Rhys factor is 39. That makes the band 0.91 eV wide at half its height in the cold, and 1.00 eV at 300 K. The two states' parabolas cross 1.4 eV up, which is the classical barrier to capture without light. Any error in HSE06's gap passes into these energies. Stiff modes rule the phonons' mean energy, so the Huang–Rhys factor is a lower bound. The electron is taken from its band's edge, though by this method it first traps itself in this crystal, by 1.10 eV, which would lower the zero-phonon line by as much. In our tests in GaN, this method's emission peaks were 0.15 to 0.9 eV too low.", "This method gives each carrier all of its band edge's move from r²SCAN to HSE06, or none of it, though a carrier may really take a part. Carriers that several atoms near the defect share are given none, which may leave the calculated state too low at a charge of +2. So the energy at a charge of +2 turns on that, and isn't settled. That leaves the list of stable charges and the level (+2/0) unsettled.", "These further numbers aren't settled. A state at a charge of +1 isn't counted, since this method can't put a further, loosely held hole on the same footing as the trapped first one. If it is counted, then by r²SCAN's own states, at +3, +2, +1, 0 and −1, without the trapped one, (+2/+1) lies 0.53 eV above the valence-band top, and (+1/0) lies 1.67 eV above the valence-band top.", "There is only a bound on the energy at a charge of +1, so the levels on either side aren't settled. By this method a hole also traps itself in the perfect crystal, by 2.23 eV, so no more than the rest of its depth binds it to the defect.", "These numbers aren't settled, and are only for information. The charges that came out stable are +2, 0 and −1. With the Fermi level at the valence-band top, the formation energy came out at 0.71 eV at a charge of +2 and 9.57 eV or less at +1. A bound isn't a run's energy, but that of the next charge with a weakly bound carrier added. Counted from the valence-band top, the runs put the level (+2/0) at 0.42 eV.", "F₂ is taken as no richer than at 1000 K and 1 bar, and all else is at 0 K. With the Fermi level less than 4.53 eV below the conduction-band bottom its energy is below zero, so it would form until it had pushed the Fermi level back.", "Only the nearest neighbours are listed, so longer bonds may be left out. HSE06 often makes so wide a gap too narrow, by a few tenths of an eV or, in the widest, by over 2 eV, so levels may lie further from one edge or both than is given, and one just inside the true gap may be missed. The edges' error also passes into the formation energies of charged states, and of those with a shallow or localised carrier.", "The remaining notes are on the crystal's structure and ground state.", "The crystal's relaxation began in space group P2_1/c with 28 atoms in the primitive cell, and ended within 0.03 Å of the higher symmetry of space group Cmce."]}, "run_times": {"this_property": ["Our DFT code, r²SCAN single point (28 atoms, 3×3×3 k-mesh): 22 s on 4 vCPUs (Intel Xeon).", "Our DFT code, r²SCAN single point (28 atoms, 90 k-points): 8 s on 16 vCPUs (AMD EPYC).", "Our DFT code, HSE06 single point with band energies (28 atoms, 20 k-points, bands at 3 k-points): 3.7 min on 16 vCPUs (AMD EPYC).", "Our DFT code, r²SCAN single point with band energies (28 atoms, 48 k-points, bands at 4 k-points): 14 s on 16 vCPUs (Intel Xeon).", "Our DFT code, r²SCAN DFPT Γ-point phonons, permittivity and Born charges with their ground state (28 atoms, 3×3×3 k-mesh, further k-points of its own for the field's response): 77 s on 16 vCPUs (AMD EPYC).", "pydefect, finite-size charge corrections, 31 runs: 2 to 6 s each on 4 vCPUs, summing to 1.7 min.", "Our DFT code, r²SCAN single point, 7 runs (84 atoms, 1 k-point): from 21 s to 3.0 min (spin-polarised) on 4 vCPUs (Intel Xeon), summing to 9.8 min.", "Our DFT code, r²SCAN single point with band energies (28 atoms, 48 k-points, bands at 13 k-points): 38 s on 4 vCPUs (Intel Xeon).", "Its runs, timed or not, include those on the perfect crystal, and any on an element, but not those behind its hull of competing phases."]}}